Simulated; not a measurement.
{"formula": "RuSi4P4", "space_group": "P1", "property": "point defect", "of": {"defect": "Se on P's site", "site": ["P", "1a", 0.3425, 0.2297, 0.7592]}, "method": {"name": "HSE06 supercell at one k-point, with the atoms held where r²SCAN left them after a search in PBEsol, and corrected for its size", "program": "VASP 6.6.1, with our DFT code for the band gap and the permittivities, and pydefect 0.10.1 for the correction", "known_error": "Twenty donors' levels were 0.13 eV from measured ones on average, but the eight deeper than 0.1 eV were 0.3 off and the worst 1.2."}, "notes": ["Only the nearest neighbours are listed, so longer bonds may be left out.", "The remaining notes are on the crystal's structure and ground state.", "The gap in r²SCAN is typically 20 to 30% too narrow, by our tests."], "structure": {"cell": {"a": 4.952, "b": 5.652, "c": 6.181, "alpha": 85.5, "beta": 68.24, "gamma": 70.65}, "sites": [["Ru", "1a", 0, 0, 0], ["Si", "1a", 0.2375, 0.3455, 0.4333], ["Si", "1a", 0.3599, 0.5967, 0.8812], ["Si", "1a", 0.6713, 0.777, 0.2267], ["Si", "1a", 0.845, 0.974, 0.6902], ["P", "1a", 0.1609, 0.0181, 0.3199], ["P", "1a", 0.3425, 0.2297, 0.7592], ["P", "1a", 0.6209, 0.4132, 0.1237], ["P", "1a", 0.7677, 0.6447, 0.5643]], "relaxed_in": "r²SCAN", "starting_structure": "a calculated one from the Materials Project"}, "values": {"host_band_gap_eV": 2.24, "stable_charges": [1, -1], "transition_levels": [{"charges": "+1/-1", "above_valence_band_eV": 1.87, "below_conduction_band_eV": 0.37}]}, "ground_state": {"method": "r²SCAN", "program": "our DFT code", "energy_above_hull_meV_per_atom": 0, "magnetic_order": "none"}, "notes_on_the_results": {"notes": ["Charges from +1 to −1 were calculated, in a supercell of 54 atoms whose images lie 9.6 Å apart. There, at one mean-value k-point, away from Γ, VASP relaxed 13 defect structures with PBEsol, and then, with r²SCAN, the best at each charge that the defect held. A relaxation stops, often at its first step in the second functional, once it is predicted to gain under 4 meV more in the first or 8 meV in the second, and that gain is counted. One that runs out of steps may have up to 50 meV left. The size correction (after Kumagai and Oba) uses a static permittivity of 15.4 to 17.8 by axis. Of three sites it is on the one that is lowest at a charge of +1, by 0.00 and 0.11 eV in PBEsol. Its other charges were started only there, and on another site its levels may differ. Of the four sites that P has, only three were calculated.", "VASP then ran HSE06 on three of the defect's structures and on the perfect cell, with the atoms held. Those are the states that were stable in r²SCAN or might become so, and the hybrid hasn't tested any other charge. The valence-band top is the perfect cell's highest level, moved by r²SCAN's step from its k-point to the true top, and the gap of 2.2 eV is HSE06's by our DFT code.", "As the Fermi level rises through the gap, the defect's charge goes from +1 to −1. (+1/−1) lies 1.87 eV above the valence-band top and 0.37 eV below the conduction-band bottom. It takes more than one electron at once (negative U), and there the charge 0 lies 0.17 eV higher.", "Counting from the valence-band top, the study from r²SCAN's energies, in the same gap, has (+1/−1) at 1.93 eV.", "At a charge of +1, it has 3 Si at 2.36 to 2.48 Å and 1 Ru at 2.59 Å, where P had 3 Si at 2.26 to 2.32 Å and 1 Ru at 2.46 Å. At a charge of −1, it has 2 Si at 2.36 to 2.40 Å and 1 Ru at 2.64 Å, where P had 3 Si at 2.26 to 2.32 Å and 1 Ru at 2.46 Å (of which 1 Si is now 3.02 Å away), and one Si atom has moved 0.9 Å away from the defect's site."]}, "run_times": {"this_property": ["Our DFT code, r²SCAN single point (9 atoms, 75 k-points): 9 s on 4 vCPUs (AMD EPYC).", "Our DFT code, HSE06 single point with band energies (9 atoms, 75 k-points, bands at 9 k-points): 2.1 min on 16 vCPUs (AMD EPYC).", "Our DFT code, r²SCAN single point with band energies (9 atoms, 150 k-points, bands at 4 k-points): 15 s on 4 vCPUs (AMD EPYC).", "Our DFT code, r²SCAN DFPT Γ-point phonons, permittivity and Born charges with their ground state (9 atoms, 120 k-points, further k-points of its own for the field's response): 59 s on 16 vCPUs (AMD EPYC).", "pydefect, finite-size charge corrections, 14 runs: 2 to 3 s each on 4 vCPUs (Intel Xeon), summing to 30 s.", "Its runs, timed or not, include those on the perfect crystal, and the semilocal search for the defect's structures."]}}